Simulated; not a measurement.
{"formula": "BaSrSi", "space_group": "Pnma", "property": "lattice thermal conductivity", "of": {"temperature_K": 300}, "method": {"name": "the phonons' Boltzmann equation with three-phonon, four-phonon and isotope scattering, and wave-like tunnelling between branches, on forces from r²SCAN", "program": "The DFT code, phono3py 4.13 and FourPhonon 1.3, with our own scripts for the force constants", "known_error": "In our test of r²SCAN near 300 K on 44 crystals that are bonded in three dimensions, it lay typically 13% above single crystals' measured values and 50% above polycrystals', and one in ten was off by a factor of 2."}, "notes": ["Ba and Sr are ordered here on sites with like surroundings, over which a real sample may mix them at random. The conductivity is the ordered model's. Scattering by disorder is left out, so the disordered alloy's may be several times lower, above all where it mixes unlike masses.", "The conductivity is a mean over directions, for the perfect lattice as it is at 0 K, whether or not that survives to this temperature.", "The force constants were fitted to the forces in 118 randomly displaced supercells, with Born charges found by perturbation theory with r²SCAN.", "The strongest bonds set the cubic forces' share, which says little of a loosely held atom.", "The carriers' medians are weighted by the heat that each mode carries, and that of the free path needn't be the product of the other two. These medians follow whichever modes still carry the heat, so more scattering can raise them.", "Branches are counted from the lowest at each wavevector.", "The phonons' mesh has 637 wavevectors, and a listed mode's share of the heat is that of all its equivalent wavevectors together. The modes nearest Γ also stand for the longer waves that the mesh misses, so their shares, and those of the lowest frequencies, depend on the mesh.", "Tunnelling between branches is in the conductivity, and is left out of the shares of the heat and of the medians.", "Wavevectors q are in the reciprocal axes of the conventional cell."], "values": {"conductivity_W_per_m_K": 1.2, "conductivity_by_axis_W_per_m_K": {"a": 1.2, "b": 1.4, "c": 1.1}, "isotopically_pure_conductivity_W_per_m_K": 1.2, "conductivity_in_100_nm_grains_W_per_m_K": 0.94, "conductivity_by_axis_within_one_100_nm_grain_W_per_m_K": {"a": 0.95, "b": 1.0, "c": 0.87}, "frequency_below_which_heat_is_carried_in_100_nm_grains_cm-1": {"50%": 37, "90%": 97}, "percent_of_heat_by_the_lowest_three_branches_in_100_nm_grains": 53, "lattice_thermal_diffusivity_mm2_per_s": 1.1, "isochoric_heat_capacity_MJ_per_m3_K": 1.11, "heat_carriers": {"median_free_path_nm": 18, "median_speed_km_per_s": 1.6, "median_lifetime_ps": 9.7, "percent_of_heat_capacity_that_carries_half_the_heat": 1.2}, "frequency_below_which_heat_is_carried_cm-1": {"50%": 30, "90%": 89}, "percent_of_heat_by_frequency_cm-1": {"0 to 20": 31, "20 to 40": 34, "40 to 60": 13, "60 to 80": 9, "80 to 100": 7, "100 to 120": 3, "over 120": 3}, "percent_of_heat_by_branch": {"1": 17, "2": 25, "3": 22, "4": 5, "5": 4, "6": 3, "7 to 36": 23}, "modes_that_carry_the_most_heat": [{"branch": 2, "at": "q = (0, 1/13, 0)", "equivalent_wavevectors": 2, "frequency_cm-1": 10, "speed_km_per_s": 2.1, "lifetime_ps": 150, "percent_of_heat": 3.0}, {"branch": 3, "at": "q = (0, 1/13, 0)", "equivalent_wavevectors": 2, "frequency_cm-1": 16, "speed_km_per_s": 3.3, "lifetime_ps": 59, "percent_of_heat": 2.9}, {"branch": 2, "at": "q = (1/7, 0, 0)", "equivalent_wavevectors": 2, "frequency_cm-1": 12, "speed_km_per_s": 2.0, "lifetime_ps": 97, "percent_of_heat": 2.4}, {"branch": 3, "at": "q = (0, 0, 1/7)", "equivalent_wavevectors": 2, "frequency_cm-1": 16, "speed_km_per_s": 3.3, "lifetime_ps": 47, "percent_of_heat": 2.3}, {"branch": 3, "at": "q = (1/7, 1/13, 1/7)", "equivalent_wavevectors": 8, "frequency_cm-1": 28, "speed_km_per_s": 3.0, "lifetime_ps": 15, "percent_of_heat": 2.1}, {"branch": 3, "at": "q = (1/7, 1/13, 0)", "equivalent_wavevectors": 4, "frequency_cm-1": 25, "speed_km_per_s": 3.2, "lifetime_ps": 21, "percent_of_heat": 2.0}, {"branch": 3, "at": "q = (0, 1/13, 1/7)", "equivalent_wavevectors": 4, "frequency_cm-1": 20, "speed_km_per_s": 3.0, "lifetime_ps": 26, "percent_of_heat": 1.9}, {"branch": 2, "at": "q = (0, 1/13, 1/7)", "equivalent_wavevectors": 4, "frequency_cm-1": 13, "speed_km_per_s": 1.9, "lifetime_ps": 57, "percent_of_heat": 1.7}], "heat_capacity_weighted_anharmonic_linewidth_percent_of_frequency": 3.0, "cubic_forces_at_classical_thermal_displacements_percent_of_harmonic": 20, "four_phonon_percent_of_heat_carrying_phonons_scattering": 7, "tunnelling_percent_of_conductivity": 11}, "structure": {"cell": {"a": 8.121, "b": 5.326, "c": 10.083}, "sites": [["Ba", "4c", 0.1496, 0.25, 0.0822], ["Sr", "4c", 0.0128, 0.25, 0.6653], ["Si", "4c", 0.2355, 0.25, 0.4001]], "relaxed_in": "r²SCAN", "starting_structure": "a calculated one from the Alexandria database"}, "ground_state": {"method": "r²SCAN", "program": "dft", "energy_above_hull_meV_per_atom": 62, "magnetic_order": "none"}, "notes_on_the_results": {"notes": ["The conductivity would be 7% higher without four-phonon scattering, and unchanged in the relaxation-time approximation.", "Our own correction for the longest sound waves, which phono3py's mesh samples poorly, gives 11% of the conductivity.", "The grains' walls are taken to scatter every phonon. The conductivity in grains includes 0.13 W/(m K) of tunnelling, which was calculated again with the walls' scattering added to the modes' widths. The values by axis within one grain include tunnelling.", "Tunnelling isn't calculated again for the mean values without four-phonon scattering and with one isotope of each element, but is held at 0.13 W/(m K).", "By the fitted force constants, the lowest optical mode at Γ is 42 cm⁻¹, moving the atoms mostly along b, with 56% of its kinetic energy on Sr, 29% on Ba and 15% on Si; and the lowest mode of the waves that double the cell, at q = (0, 0, 1/2), is 22 cm⁻¹, moving the atoms mostly along b, with 45% of its kinetic energy on Ba, 43% on Sr and 12% on Si. Under 40 cm⁻¹ the fit can be off by tens of cm⁻¹, and can hide a weak instability. A mode can be low because its atoms are heavy, so these shares needn't show which atom is held most loosely.", "A separate calculation of its harmonic spectrum, by frozen waves, found no imaginary mode at its own wavevectors.", "The remaining notes are on the crystal's structure and ground state.", "The crystal lies 62 meV per atom above another structure of this formula, one built by analogy with a form of BaCaSi, in space group Pnma too but with its atoms arranged differently.", "At its size, the gap in r²SCAN is typically 20 to 40% too narrow, by our tests, and can be under half the real one."]}, "run_times": {"this_property": ["Drawing of randomly displaced supercells: 1 s on 4 vCPUs (Intel Xeon).", "r²SCAN single point, 120 runs: from 7 s (48 atoms, 3 k-points) to 30 s (60 atoms, 4 k-points) on 16 vCPUs, summing to 29 min.", "r²SCAN single point, 2 runs (36 atoms, 4 k-points): 18 to 19 s each on 4 vCPUs (AMD EPYC).", "r²SCAN DFPT permittivity and Born charges with their ground state (12 atoms, 90 k-points, further k-points of its own for the field's response): 64 s on 16 vCPUs (AMD EPYC).", "phono3py and FourPhonon, phonon Boltzmann transport with three-phonon scattering and randomly sampled four-phonon processes, after a fit of force constants to given forces (12 atoms, 637 three-phonon q-points): 3.3 min on 16 vCPUs (AMD EPYC).", "Together these used 8.9 vCPU-hours."]}}